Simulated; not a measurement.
{"title": "A matched pair for the selective deposition of HfO₂: Hf(OiPr)₄, with aniline as the inhibitor, on Cu(111) and on SiO₂", "precursor": "Hf(OiPr)₄ [tetraisopropoxohafnium]", "inhibitor": "aniline", "co-reactant": "H₂O [water]", "series": ["Selective deposition: each precursor, after aniline, on two surfaces. The first is bare Cu(111), and the second is amorphous SiO₂ with 4.1 OH per nm²", "Selective deposition: Hf(OiPr)₄ [tetraisopropoxohafnium], after each inhibitor, on two surfaces. The first is bare Cu(111), and the second is amorphous SiO₂ with 4.1 OH per nm²"], "method": "Plane-wave PAW DFT, on periodic slabs. Learned potentials quenched any glass and proposed the poses and paths, and r²SCAN+rVV10 refined the lowest, so it gives the structures, bond lengths and charges. The other functionals' energies are single points on those structures, with hybrids only where the slab has a gap. A lower pose or path may exist, and only a few sorts of first reaction were searched. On a layer those were up to three sorts at what is left of the surface, and one attack on the inhibitor.", "known_errors": "Such calculations failed our test of whether they predict a measured selectivity. A kinetic rule, which we fixed beforehand, turned their energies into a call of growth on one surface, on the other, or with no selectivity. It was right for 22 of 50 published cases (44%), where always saying “no selectivity” is right for 25. Of the 25 selective cases it got 6 and had 3 backwards, and it called 9 of the other 25 selective. Where all the functionals agreed it was right for 19 of 38. On 24 further cases it got 11, as does that same guess. This tests the slabs, the energies and that rule together, and says nothing of any one energy's accuracy. The simpler comparisons of rates that are given here weren't tested themselves, and neither they nor the methods' agreement should be read as a forecast of whether or where a film grows. Each surface is one small, ideal patch, which is taken to stay as it is. A rate is that of the most reactive site that was found, however scarce, so a face with few such sites can seem as reactive as one with many. Steps, grain boundaries, dirt, later reactions, the precursor's decomposition in the gas and the growth of nuclei are left out, so a ratio of first steps' rates isn't a film's selectivity. This method's transition states missed our check against measurements: r²SCAN+rVV10 put 18 of 19, mostly of small molecules on silicon and metals, lower against the gas than experiments do, and was off by 0.38 eV on average (76% of their mean size, or 3.7 decades in a rate at 250 °C), and rev-vdW-DF2 by 0.30 eV (59%). A second check judged r²SCAN+rVV10's mean errors by pass marks that we fixed beforehand. Its measurements are mostly of small molecules, and its desorptions mostly of weakly bound ones, near 200 K. The 55 free-energy barriers to desorption from metals were 22% off, mostly too high, which passes, but is no better than guessing one value for all (rev-vdW-DF2 was 30% off, mostly too low, and misses). Without Au and Ag r²SCAN+rVV10's error is 32%, which would miss. The 31 on bare oxides and graphite were 18% off, which passes (rev-vdW-DF2 was 29% off, and misses). The 20 prefactors of desorption were 1.5 decades off, mostly too high, which only just passes, but is no better than guessing one value for all. The 16 free-energy barriers to a first reaction on metals were 26% off, mostly too low, which misses (rev-vdW-DF2 was 26% off, mostly too low, and misses). The 14 free-energy barriers to a layer's decomposition on metals were 51% off, mostly too high, which misses, and is no better than guessing one value for all (rev-vdW-DF2 was 50% off, and misses). The worst was four times too high, in a perfect layer that left its fragments no free site, and 3 more layers gave no value. The 10 chances that a precursor reacts at a collision were 4.2 decades off, too high in 8, which misses, and is no better than guessing one value for all (rev-vdW-DF2 was 4.0 decades off, too high in 8, and misses). About half of those references are our estimates from the dose that saturates a face, whereas the calculation is for its best site. The 12 chances that H₂ or CH₄ reacts at a collision with a metal were 1.6 decades off, too high in 12, which passes (rev-vdW-DF2 was 1.0 decades off, too high in 10, and passes). The 43 full layers' densities were 27% off, which misses. On metals the outcome was right for 42 of 43 molecules that react on heating, and 18 of 27 that leave whole, which misses. Another 5 of its slowest cases hadn't ended. No rate was checked for a precursor of Mo, Ru or Hf, on a native oxide, or for any precursor on a layer. The SiO₂ slab isn't in its lowest form. The values here count from the slab as it was prepared, unless they say otherwise.", "definitions": "Energies are electronic ones, in eV, with no zero-point term. A binding energy, a top and a reaction energy count from the surface and the molecule apart, and are negative where they lie lower. A reaction's top is its highest saddle, or what stands in for one, and its products may lie higher still. Its barrier is that top above the whole molecule's bound state, as it's given. No barrier was searched between that state and the gas or a path's start, so the desorption barrier is taken as the binding's size. A reaction's values are those of the site where its path was followed, and its product may lie lower at another. A table of the fastest reaction's rates takes each method's own fastest at each temperature. But on a layer each reaction's way in from the gas was followed too, and gives the top where it's the harder step. A layer's loss counts from the intact layer, with any co-reactant apart. It's that of one of the better-held molecules, so a weaker one may go sooner, and the last ones later. A method that has no value for it is given r²SCAN+rVV10's in the fates. Those and the uptakes are a freshly dosed layer's, before any co-reactant. A star marks what is bound to the surface, and ·H a molecule or ligand that has taken up a hydrogen.", "rates": {"about": "Rates are by transition-state theory, from each named method's energies on r²SCAN+rVV10's structures, with a value for each temperature. The spread is the range of the methods' logarithms. rev-vdW-DF2 and optB88-vdW are close kin, so their agreement shows little. Gases are ideal, with their translation, rigid rotation, symmetry number and spin. Calculated vibrations are r²SCAN+rVV10's harmonic ones, of the whole molecule and of the surface's light atoms that it engages. A small imaginary one counts as real, and any under 50 cm⁻¹ is raised to that. Estimated vibrations come from a rule of ours, which turns a gas's rigid motions into soft vibrations and is fitted to calculated ones, so their prefactors are only typical ones. On 919 calculated states, most of them outside that fit, it misses the free energy's thermal part by 12% on average (about 13-fold in a rate at 280 °C), and by far more with bulky ligands, so it's shifted to match a like calculated state where there is one. For a bulky precursor that is bonded or reacting on an insulator's layer, that shift instead comes from fits of ours to how tightly its structure is held, made on about 4,000 calculated states. With each face left out in turn, they miss those states' thermal part by 5% on average (about threefold in a rate at 250 °C). They're less sure in the most crowded states, and at a top that is no saddle. On a conductor's layer the same fits are used, and are less sure, since they were made on insulators. They're corrected there by half of their mean miss on the clean face, for that precursor or else for others. Every site is taken to cover 0.2 nm², to match the calculated one, to ignore its neighbours and to trap each molecule that strikes it while it's empty. Desorption follows from that by detailed balance. “At once” marks a constant over kT/h, about 10¹³ s⁻¹, where this theory fails and no spread is given. A reaction's rate is how fast an unreacted site is converted for good, if that were its only reaction. A product can fall back until its by-product leaves, or until a further step uses it up, which is assumed to take a second. Only the time that a site spends unreacted is counted, so a rate can exceed that step's. A layer's group that leaves as a molecule counts as lost only once it's in the gas. An H atom that splits off an arriving molecule on a metal is assumed not to return. The rate includes the wait for a molecule, so it can't exceed the collisions, and methods that all reach that limit may still differ on the barrier. Tunnelling, other conformers and a weakly bound molecule's free gliding are left out, so the spread isn't the whole error. These are single steps on an ideal face, and not rates of growth.", "celsius": [150, 250, 350], "pressures_Pa": {"precursor": 10, "inhibitor": 100, "co-reactant": 100}}, "surfaces": {"Cu(111)": {"is": "bare Cu(111)", "work_function_eV": {"r²SCAN+rVV10": 4.94}}, "SiO₂": {"is": "amorphous SiO₂ with 4.1 OH per nm²", "note": "This is one patch of 1.5 nm² of one glass, whose sites differ from each other and from other patches'. It has strained small rings, and hollows about 5 Å deep.", "slab's_band_edges_from_the_vacuum_eV": {"r²SCAN+rVV10": {"highest_filled": -8.15, "lowest_empty": -1.93}, "HSE06-D3(BJ)": {"highest_filled": -9.09, "lowest_empty": -1.75}}}}, "precursor_on_the_clean_surfaces": {"Cu(111)": {"cell": "1.48 nm², 108 atoms before the gas, 3×3 k-points and 540 eV", "whole_molecule": {"held_by": "2 bonds between its O and the face's Cu and 3 bonds between its Hf and the face's Cu", "shortest_distances_Å": {"its O to the face's Cu": 2.12, "its Hf to the face's Cu": 3.16}, "its_most_stretched_bond": "Hf–O, by 4%", "bader_charge_of_the_bound_molecule_e": -0.06, "binding_energy_eV": {"r²SCAN+rVV10": -1.99, "rev-vdW-DF2": -1.39, "optB88-vdW": -1.7, "spread": "0.60 eV (30%)"}, "vibrations": "calculated", "desorption": {"log10_prefactor_per_second_at_250_C": 19.8, "log10_rate_constant_per_second": {"r²SCAN+rVV10": [-3.6, 0.9, 3.9], "rev-vdW-DF2": [3.6, 6.7, 8.8], "optB88-vdW": [-0.1, 3.7, 6.2], "spread": [7.2, 5.8, 4.9]}}}, "fastest_reaction_by_r²SCAN+rVV10_at_250_C": {"equation": "Hf(OiPr)₄ → C₁₂H₂₇HfO₄* + H*, by C–H scission", "doubts": ["Some of these results are doubtful; see the notes after them."], "sort": "scission of one of its C–H bonds", "lengths_at_its_top_Å": {"C–H, parting": 1.74}, "bader_charge_of_the_gas's_atoms_at_its_end_e": 0.19, "reaction_energy_eV": {"rev-vdW-DF2": -0.68, "optB88-vdW": -0.97}, "vibrations": "calculated", "log10_prefactor_per_second_at_250_C": 12.4, "notes_on_the_results": {"doubts": ["By r²SCAN+rVV10 at 250 °C its H could return within a second, so its rate holds only if that H is carried off."]}}, "other_reactions": [{"equation": "Hf(OiPr)₄ → Hf(OiPr)₃* + OiPr*", "r²SCAN+rVV10": {"reaction_energy_eV": -1.75}, "notes_on_the_results": {"doubts": ["At 250 °C its product mostly falls back."]}}]}, "SiO₂": {"cell": "1.45 nm², 101 atoms before the gas, 1×1 k-points and 540 eV", "whole_molecule": {"held_by": "1 bond between its Hf and the face's O and 2 hydrogen bonds between its O and the face's H", "shortest_distances_Å": {"its Hf to the face's O": 2.4, "its O to the face's H": 1.46}, "its_most_stretched_bond": "Hf–O, by 5%", "bader_charge_of_the_bound_molecule_e": 0.12, "binding_energy_eV": {"r²SCAN+rVV10": -1.68, "rev-vdW-DF2": -1.48, "optB88-vdW": -1.9, "HSE06-D3(BJ)": -1.7, "ωB97M-V": -1.64, "spread": "0.42 eV (25%)"}, "vibrations": "calculated", "desorption": {"log10_prefactor_per_second_at_250_C": 21.3, "log10_rate_constant_per_second": {"r²SCAN+rVV10": [1.7, 5.5, 8.0], "rev-vdW-DF2": [4.1, 7.4, 9.6], "optB88-vdW": [-0.9, 3.3, 6.2], "HSE06-D3(BJ)": [1.5, 5.3, 7.8], "ωB97M-V": [2.2, 5.8, 8.3], "spread": [5.0, 4.1, 3.4]}}}, "fastest_reaction_by_r²SCAN+rVV10_at_250_C": {"equation": "O–H* + Hf(OiPr)₄ → O–Hf(OiPr)₃* + iPrOH", "doubts": ["Some of these results are doubtful; see the notes after them."], "sort": "exchange of its OiPr with the face's O–H", "lengths_at_its_top_Å": {"O–H, parting": 1.12, "H–O, forming": 1.31, "Hf–O, forming": 2.34}, "reaction_energy_with_the_by_product_in_the_gas_eV": {"r²SCAN+rVV10": -1.2, "rev-vdW-DF2": -1.12, "optB88-vdW": -1.41, "HSE06-D3(BJ)": -1.34, "ωB97M-V": -1.22, "spread": "0.29 eV (24%)"}, "desorption_barrier_of_the_by_product_eV": {"r²SCAN+rVV10": 0.94, "rev-vdW-DF2": 0.81, "optB88-vdW": 1.0, "HSE06-D3(BJ)": 0.83, "ωB97M-V": 0.94, "spread": "0.19 eV (20%)"}, "vibrations": "calculated", "log10_prefactor_per_second_at_250_C": 12.2, "notes_on_the_results": {"doubts": ["Another proposed path, which might be lower, came to nothing in DFT."]}}}}, "inhibitor_on_the_clean_surfaces": {"Cu(111)": {"cell": "0.88 nm², 64 atoms before the gas, 4×4 k-points and 510 eV", "whole_molecule": {"held_by": "1 bond between its N and the face's Cu", "shortest_distances_Å": {"its N to the face's Cu": 2.21}, "bader_charge_of_the_bound_molecule_e": 0.06, "binding_energy_eV": {"r²SCAN+rVV10": -1.18, "rev-vdW-DF2": -0.86, "optB88-vdW": -0.96, "spread": "0.32 eV (27%)"}, "vibrations": "calculated", "desorption": {"log10_prefactor_per_second_at_250_C": 17.2, "log10_rate_constant_per_second": {"r²SCAN+rVV10": [4.3, 6.8, 8.4], "rev-vdW-DF2": [8.1, 9.8, 11.0], "optB88-vdW": [6.9, 8.9, 10.2], "spread": [3.8, 3.0, 2.6]}}}, "fastest_reaction_by_r²SCAN+rVV10_at_250_C": {"equation": "aniline → NHPh* + H*, by N–H scission", "doubts": ["Some of these results are doubtful; see the notes after them."], "sort": "scission of its N–H bond", "lengths_at_its_top_Å": {"N–H, parting": 1.62}, "bader_charge_of_the_gas's_atoms_at_its_end_e": -0.78, "barrier_eV": {"r²SCAN+rVV10": 1.25, "rev-vdW-DF2": 1.4, "optB88-vdW": 1.56, "spread": "0.31 eV (25%)"}, "reaction_energy_eV": {"r²SCAN+rVV10": -0.78, "rev-vdW-DF2": -0.26, "optB88-vdW": -0.29, "spread": "0.52 eV (67%)"}, "vibrations": "calculated", "log10_prefactor_per_second_at_250_C": 12.5, "notes_on_the_results": {"doubts": ["By r²SCAN+rVV10 at 250 °C its H could return within a second, so its rate holds only if that H is carried off.", "Its reaction energy is that of a lower form of the product, to which no way was calculated."]}}, "log10_rate_of_the_fastest_reaction_per_site_per_second": {"r²SCAN+rVV10": [0.6, 1.4, 1.3], "rev-vdW-DF2": [-3.9, -3.1, -2.5], "optB88-vdW": [-4.7, -3.7, -3.0], "spread": [5.3, 5.1, 4.3]}, "other_reactions": [{"equation": "aniline → C₆H₆N* + H*, by C–H scission", "r²SCAN+rVV10": {"reaction_energy_eV": -0.48}}]}, "SiO₂": {"cell": "1.45 nm², 101 atoms before the gas, 1×1 k-points and 540 eV", "whole_molecule": {"held_by": "1 hydrogen bond between its N and the face's H", "shortest_distances_Å": {"its N to the face's H": 1.73}, "bader_charge_of_the_bound_molecule_e": 0.11, "binding_energy_eV": {"r²SCAN+rVV10": -1.13, "rev-vdW-DF2": -1.03, "optB88-vdW": -1.3, "HSE06-D3(BJ)": -1.16, "ωB97M-V": -1.17, "spread": "0.27 eV (24%)"}, "vibrations": "calculated", "desorption": {"log10_prefactor_per_second_at_250_C": 17.4, "log10_rate_constant_per_second": {"r²SCAN+rVV10": [5.1, 7.5, 9.0], "rev-vdW-DF2": [6.3, 8.5, 9.9], "optB88-vdW": [3.1, 5.8, 7.7], "HSE06-D3(BJ)": [4.7, 7.2, 8.8], "ωB97M-V": [4.7, 7.1, 8.7], "spread": [3.2, 2.7, 2.2]}}}, "fastest_reaction_by_r²SCAN+rVV10_at_250_C": {"equation": "OH* + aniline → NHPh* + H₂O", "doubts": ["Some of these results are doubtful; see the notes after them."], "sort": "condensation of its N–H with the face's O–H group", "lengths_at_its_top_Å": {"N–H, parting": 1.34, "O–H, parting": 1.34, "Si–N, forming": 1.85, "H–O, forming": 1.18}, "barrier_eV": {"r²SCAN+rVV10": 1.66, "rev-vdW-DF2": 1.54, "optB88-vdW": 1.68, "HSE06-D3(BJ)": 1.67, "ωB97M-V": 1.8, "spread": "0.26 eV (16%)"}, "desorption_barrier_of_the_by_product_eV": {"r²SCAN+rVV10": 0.5, "rev-vdW-DF2": 0.38, "optB88-vdW": 0.46, "HSE06-D3(BJ)": 0.39, "ωB97M-V": 0.47, "spread": "0.12 eV (24%)"}, "vibrations": "calculated", "log10_prefactor_per_second_at_250_C": 11.8, "notes_on_the_results": {"doubts": ["An approximate top stands in for its transition state, so its rate is rough.", "Its top is a saddle that a separate search of ours found, and wasn't converged again here."]}}, "log10_rate_of_the_fastest_reaction_per_site_per_second": {"r²SCAN+rVV10": [-6.4, -4.9, -4.1], "rev-vdW-DF2": [-5.8, -4.7, -4.0], "optB88-vdW": [-6.5, -3.6, -3.0], "HSE06-D3(BJ)": [-6.5, -4.7, -4.0], "ωB97M-V": [-8.1, -5.9, -5.0], "spread": [2.0]}, "other_reactions": [{"equation": "aniline → NHPh* + H*, by N–H scission, opening one of the face's Si–O bonds", "r²SCAN+rVV10": {"reaction_energy_eV": -0.46}, "notes_on_the_results": {"doubts": ["At 250 °C its product mostly falls back."]}}]}}, "inhibitor_layers": {"Cu(111)": {"form": "a layer of C₆H₆N from aniline, held by N–Cu bonds (aniline → C₆H₆N* + ½ H₂)", "height_Å": 6.4, "bonds_to_the_face": {"N–Cu": {"for_each_molecule": 2.0, "mean_Å": 2.04}}, "share_of_the_face_hidden_from_above": 1.0, "widest_opening_from_above_Å": 0.1, "widest_opening_with_one_missing_Å": 1.8, "energy_of_adding_the_first_eV": {"r²SCAN+rVV10": -0.46, "rev-vdW-DF2": -0.1, "optB88-vdW": -0.18, "spread": "0.36 eV (78%)"}, "loss_by_H₂O": {"equation": "C₆H₆N* + H₂O → aniline + OH*", "doubts": ["Some of these results are doubtful; see the notes after them."], "top_eV": {"r²SCAN+rVV10": 0.11, "rev-vdW-DF2": 0.24, "optB88-vdW": 0.2, "spread": "0.13 eV (118%)"}, "reaction_energy_with_the_by_product_in_the_gas_eV": {"r²SCAN+rVV10": 0.24, "rev-vdW-DF2": 0.18, "optB88-vdW": 0.34, "spread": "0.16 eV (67%)"}, "the_same_with_the_product_settled_to_a_lower_form_which_the_rates_do_not_use_eV": {"r²SCAN+rVV10": 0.1, "rev-vdW-DF2": 0.03, "optB88-vdW": 0.17, "spread": "0.14 eV (140%)"}, "vibrations": "calculated", "log10_rate_per_molecule_per_second": {"r²SCAN+rVV10": [0.7, 0.9, 1.0], "rev-vdW-DF2": [-0.9, -0.4, 0.0], "optB88-vdW": [-0.5, 0.0, 0.3], "spread": [1.6, 1.3, 1.0]}, "notes_on_the_results": {"doubts": ["The layer is crowded, in that its weakest molecule gains 0.6 eV less than a lone one in r²SCAN+rVV10. Any one molecule's loss can relieve that, so a fast loss may only thin the layer."]}}, "notes_on_the_results": {"doubts": ["At 200 °C, with the inhibitor at 100 Pa and what it gives off at 0.1 Pa, this layer's free energy is about 1.2 eV a cell above that of the clean face, by r²SCAN+rVV10 and a lone molecule's thermal terms. So it would fill only with more of the inhibitor, or less of that gas."]}}, "SiO₂": {"form": "a layer of C₆H₆N from aniline, held by N–Si bonds, in place of some of the face's OH (aniline + OH* → C₆H₆N* + H₂O)", "molecules_in_the_cell": 5, "molecules_per_nm2": 3.4, "height_Å": 3.9, "bonds_to_the_face": {"N–Si": {"mean_Å": 1.7}}, "hydrogen_bonds": {"the face's O–H to its N": {"for_each_molecule": 0.2, "mean_Å": 1.78}, "its N–H to the face's O": {"for_each_molecule": 0.2, "mean_Å": 2.17}}, "share_of_the_face_hidden_from_above": 0.81, "widest_opening_from_above_Å": 3.2, "widest_opening_with_one_missing_Å": 4.3, "energy_of_adding_the_first_eV": {"r²SCAN+rVV10": 0.11, "rev-vdW-DF2": 0.12, "optB88-vdW": -0.07, "HSE06-D3(BJ)": -0.05, "ωB97M-V": 0.0, "spread": "0.19 eV (173%)"}, "notes_on_the_results": {"doubts": ["By r²SCAN+rVV10 this form wouldn't be taken up in 100 s at 100 Pa and then stay for a second, between 100 and 300 °C, so the layer may not form.", "At 200 °C, with the inhibitor at 100 Pa and what it gives off at 0.1 Pa, this layer's free energy is about 0.4 eV a cell above that of a layer of 1 molecule, by r²SCAN+rVV10 and a lone molecule's thermal terms. So it would fill only with more of the inhibitor, or less of that gas."]}}}, "precursor_on_a_full_layer": {"Cu(111)": {"note": "These take the layer as given, though r²SCAN+rVV10 doesn't show it to stay at 350 °C.", "cell": "1.48 nm², with 212 atoms in the slab and its layer, 2×2 k-points and a cutoff of 540 eV", "not_searched": ["The products of scission of its Hf–OiPr bond didn't keep their bonds as DFT relaxed them."], "whole_molecule": {"held_by": "no bond or hydrogen bond, going by distances", "shortest_distances_Å": {"its Hf to an inhibitor's H": 3.18}, "height_of_its_Hf_above_the_undisturbed_layer's_highest_heavy_atom_Å": 3.6, "bader_charge_of_the_bound_molecule_e": -0.01, "binding_energy_eV": {"r²SCAN+rVV10": -0.81, "rev-vdW-DF2": -0.73, "optB88-vdW": -1.1, "spread": "0.37 eV (46%)"}, "vibrations": "estimated", "desorption": {"log10_rate_constant_per_second": {"r²SCAN+rVV10": [11.6, "at once", "at once"], "rev-vdW-DF2": [12.5, "at once", "at once"], "optB88-vdW": [8.1, 10.3, 11.9], "spread": [4.4, null, null]}}}, "fastest_reaction_by_r²SCAN+rVV10_at_250_C": {"equation": "[C₆H₆N]* + Hf(OiPr)₄ → OiPr* + [C₆H₆N]Hf(OiPr)₃, where the inhibitor's group is in square brackets", "doubts": ["Some of these results are doubtful; see the notes after them."], "sort": "an attack at the N that anchors the inhibitor, with a ligand going to the face's Cu", "lengths_at_its_top_Å": {"Hf–O, parting": 3.02, "Hf–N, forming": 2.26}, "vibrations": "estimated", "log10_prefactor_per_second_at_250_C": 12.5, "notes_on_the_results": {"doubts": ["Its saddle wasn't followed down to the reactants and the products.", "The surface without what leaves was built afresh from the undisturbed layer, which gave a lower form than the search's own. No path to that form was searched.", "The search drew one of the face's own Cu atoms 7.5 Å up, and the energies include that. No barrier to that was calculated.", "The search drew one of the face's own Cu atoms 8.0 Å up in the products, and the energies include that. No barrier to that was calculated."]}}, "log10_rate_of_the_fastest_reaction_per_site_per_second": {"rev-vdW-DF2": [-16.7, -14.2, -12.5], "optB88-vdW": [-11.9, -9.3, -8.0]}, "other_reactions": [{"equation": "Hf(OiPr)₄ → C₁₂H₂₇HfO₄* + H*, by C–H scission", "doubts": ["Its way in between the inhibitors wasn't followed all the way from the gas, and may have a higher point.", "Some of these results are doubtful; see the notes after them."], "notes_on_the_results": {"doubts": ["Its saddle wasn't followed down to the reactants and the products.", "The search moved inhibitors by up to 1.9 Å across the face, and the energies include that. No barrier to those moves was calculated, so the layer may block more than this shows.", "The search drew one of the face's own Cu atoms 6.1 Å up, and the energies include that. No barrier to that was calculated.", "The search drew one of the face's own Cu atoms 5.9 Å up in the products, and the energies include that. No barrier to that was calculated."]}}]}, "SiO₂": "It wasn't calculated, since this layer isn't shown to stay at any of these temperatures, by any of the methods."}, "precursor_on_a_layer_with_one_molecule_missing": {"Cu(111)": {"note": "These take the layer as given, though r²SCAN+rVV10 doesn't show it to stay at 350 °C.", "cell": "1.48 nm², with 199 atoms in the slab and its layer, 2×2 k-points and a cutoff of 540 eV", "whole_molecule": {"held_by": "no bond or hydrogen bond, going by distances", "shortest_distances_Å": {"its O to an inhibitor's H": 2.35}, "height_of_its_Hf_above_the_undisturbed_layer's_highest_heavy_atom_Å": 3.5, "bader_charge_of_the_bound_molecule_e": 0.0, "binding_energy_eV": {"r²SCAN+rVV10": -0.87, "rev-vdW-DF2": -0.79, "optB88-vdW": -1.2, "spread": "0.41 eV (47%)"}, "vibrations": "estimated", "desorption": {"log10_prefactor_per_second_at_250_C": 19.9, "log10_rate_constant_per_second": {"r²SCAN+rVV10": [10.8, 12.6, "at once"], "rev-vdW-DF2": [11.7, "at once", "at once"], "optB88-vdW": [6.9, 9.4, 11.1], "spread": [4.8, null, null]}}}, "fastest_reaction_by_r²SCAN+rVV10_at_250_C": {"equation": "Hf(OiPr)₄ → C₁₂H₂₇HfO₄* + H*, by C–H scission", "doubts": ["Some of these results are doubtful; see the notes after them."], "sort": "scission of one of its C–H bonds", "lengths_at_its_top_Å": {"C–H, parting": 1.88}, "barrier_eV": {"r²SCAN+rVV10": 1.63, "rev-vdW-DF2": 1.99, "optB88-vdW": 1.97, "spread": "0.36 eV (22%)"}, "reaction_energy_eV": {"r²SCAN+rVV10": 0.17, "rev-vdW-DF2": 0.8, "optB88-vdW": 0.38, "spread": "0.63 eV (371%)"}, "vibrations": "estimated", "log10_prefactor_per_second_at_250_C": 9.9, "notes_on_the_results": {"doubts": ["By r²SCAN+rVV10 at 250 °C its H could return within a second, so its rate holds only if that H is carried off."]}}, "log10_rate_of_the_fastest_reaction_per_site_per_second": {"r²SCAN+rVV10": [-14.3, -12.8, -11.7], "rev-vdW-DF2": [-19.5, -17.0, -15.2], "optB88-vdW": [-14.5, -12.9, -11.8], "spread": [5.2, 4.2, 3.5]}}, "SiO₂": "It wasn't calculated, since this layer isn't shown to stay at any of these temperatures, by any of the methods."}, "comparison": {"about": "These are calculated steps on ideal slabs, and no forecast of whether or where a film grows, even where the methods agree. A rule that we built on such steps called 22 of 50 published cases of selective deposition rightly (44%), where always saying “no selectivity” gets 25. What follows comes from the same states as the rates above. The precursor's uptake is how often an empty site gains it for at least a second. Where the bound molecule stays that long, every collision is assumed to count, less any that a calculated saddle before that state turns back. Otherwise it's the collisions times the chance of its likeliest reaction that leaves its central atom there. It has a range where a product can fall back or carry that atom off, or where the whole molecule, if it ignored its neighbours, would fill most sites but leaves within a second, as the further step that uses that state up takes a second or no time. Where r²SCAN+rVV10 has a by-product leave within that second, its calculated exit is the further step, and gives no range. By our own criterion the inhibitor stays where a lone molecule takes the layer's form within 100 s at 100 Pa, and then can't return to the gas within a second. A form that loses an H to a metal, or an acidic one to a bare metallic nitride's N or a metal's adsorbed O (whose hop to the metal is assumed), stays instead unless it's over 0.2 eV uphill in free energy, with that H adsorbed or gone as H₂ at 0.1 Pa, and always where we lack the H's energy. The layer is then taken to be complete, unless heat removes one of its molecules, or takes one over the top of a scission on a metal (other than a β hydrogen's), within a second, which may only thin it, and the precursor then has no rate. Nor has it where a form that wouldn't last crosses such a top, or loses one of two fragments other than H, sooner than it returns to the gas. Otherwise, where no form stays the surface is taken to be clean, though a few molecules may still break there, and where only another form does, whose layer wasn't calculated, the precursor has no rate. A layer is full by our own cut-off on what a further molecule gains, and a missing molecule's site is as it was before the inhibitor came. Further bonds, cross-links and reactions of a molecule's leftover ligands are left out, and only a few sorts of loss were searched. A form that has given off a by-product is assumed not to return, though on a hydroxylated oxide it might, by taking a neighbouring OH's proton.", "the_inhibitor's_fate": {"Cu(111)": {"note": "These leave out its decomposition, which has no calculated rate.", "r²SCAN+rVV10": ["stays but may not fill its layer", "stays only if its by-product can't return", "doesn't stay"], "rev-vdW-DF2": ["doesn't stay", "doesn't stay", "doesn't stay"], "optB88-vdW": ["doesn't stay", "doesn't stay", "doesn't stay"]}, "SiO₂": {"r²SCAN+rVV10": ["reacts too slowly to stay", "reacts too slowly to stay", "reacts too slowly to stay"], "rev-vdW-DF2": ["reacts too slowly to stay", "reacts too slowly to stay", "reacts too slowly to stay"], "optB88-vdW": ["reacts too slowly to stay", "reacts too slowly to stay", "reacts too slowly to stay"], "HSE06-D3(BJ)": ["reacts too slowly to stay", "reacts too slowly to stay", "reacts too slowly to stay"], "ωB97M-V": ["reacts too slowly to stay", "reacts too slowly to stay", "reacts too slowly to stay"]}}, "log10_of_the_precursor's_uptake_on_Cu(111)_over_that_on_SiO₂": {"without the inhibitor": {"r²SCAN+rVV10": [0.0, 0.0, 0.0], "rev-vdW-DF2": ["-1.2 to 0.0", "-2.4 to -0.7", "-3.0 to -1.6"], "optB88-vdW": [0.0, -0.1, -0.8], "spread": [1.2, 2.4, 3.0]}}, "at_250_C": {"the inhibitor": "By r²SCAN+rVV10, on Cu(111) the inhibitor stays only if its by-product can't return, and on SiO₂ it reacts too slowly to stay. On Cu(111) the layer's form lasts only if the H that it loses is carried off. On Cu(111) H₂O removes a better-held molecule of the layer in about 10^-1 s (C₆H₆N* + H₂O → aniline + OH*, +0.2 eV), which may only thin it, as it's crowded. What that leaves can differ from the calculated gap. On Cu(111) the full layer's free energy is about 1.7 eV a cell above that of the clean face, with its by-product at 0.1 Pa, so it may not fill. On Cu(111) no rate is given for the layer's loss by heat. On SiO₂ the inhibitor would react in about 10^4.9 s, so a longer dose or a slightly lower barrier would leave some of it. On SiO₂ the inhibitor's own barrier is rough, as its top is no saddle. By rev-vdW-DF2 and optB88-vdW, on Cu(111) it doesn't stay.", "without the inhibitor": "By r²SCAN+rVV10, on Cu(111) the precursor is taken up by reacting (Hf(OiPr)₄ → C₁₂H₂₇HfO₄* + H*, by C–H scission), at about 10^4 s⁻¹. On Cu(111) that holds only if the H that it loses doesn't return, which is unlikely unless it reacts further, as the step is uphill in free energy even with that H gone as H₂. On SiO₂ the precursor is taken up by reacting (O–H* + Hf(OiPr)₄ → O–Hf(OiPr)₃* + iPrOH), at about 10^4 s⁻¹. Its calculated uptake is within tenfold on the two by r²SCAN+rVV10 and optB88-vdW, but left undecided between the two by rev-vdW-DF2. It's over 1 s⁻¹ on both by all 3 methods."}}, "run_times": {"about": "Measured hours of all the calculations that this pair draws on, most of which other records share. A card is a GPU.", "programs": ["dft", "dft", "PET-MAD-S 1.6.0", "dft-python", "simple-dftd3 1.7"], "r²SCAN+rVV10": {"core_hours": 3210.62}, "rev-vdW-DF2": {"core_hours": 277.02}, "optB88-vdW": {"core_hours": 317.12}, "HSE06-D3(BJ)": {"core_hours": 2.75, "card_hours": 0.12}, "ωB97M-V": {"core_hours": 7.01, "card_hours": 0.23}, "searches, and other runs": {"core_hours": 949.06, "card_hours": 0.25}}}